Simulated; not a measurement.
{"formula": "BiSc6S4", "space_group": "Cmcm", "property": "surface energy and work function", "of": {"face": "(0 0 1)", "terminations": ["BiSc, with Sc at 1.73 Å beneath it as cut", "Sc, with S at 0.68 Å beneath it as cut"]}, "method": {"name": "r²SCAN on a slab", "program": "dft", "known_error": "In our r²SCAN tests, work functions were 0.2 eV too low on average and up to 0.7 (37 faces of 16 crystals), and five elements' mean surface energies within 21% of measurement; compounds' are untested."}, "notes": ["The surface stress is rough: in our test on one face of a metal, it went from 0.8 to 1.9 N/m with the mesh and the thickness.", "The cut breaks 13.0 Bi–Sc (3.02 to 3.41 Å), 13.0 Sc–Sc (3.40 to 3.46 Å) and 4.3 Sc–S (2.49 Å) bonds per nm², for the two new faces together.", "The slab's two sides differ, so its energy and stress are their means, and any pair of numbers is in the order of the terminations.", "The slab is bare and stoichiometric. A learned potential (PET-OMat) chose its cut and starting positions, from which r²SCAN relaxed it, with its middle held. A reconstruction may have been missed, and no other thickness was tried.", "The values leave out spin–orbit coupling."], "structure": {"cell": {"a": 3.808, "b": 12.109, "c": 18.783}, "sites": [["Bi", "4c", 0, 0.1655, 0.25], ["Sc", "4a", 0, 0, 0], ["Sc", "4c", 0, 0.8523, 0.25], ["Sc", "8f", 0, 0.274, 0.0825], ["Sc", "8f", 0, 0.4644, 0.6578], ["S", "8f", 0, 0.0942, 0.6218], ["S", "8f", 0, 0.3625, 0.5414]], "relaxed_in": "r²SCAN", "starting_structure": "a calculated one from the Alexandria database", "slab": {"atoms": 22, "thickness_A": 18.8, "surface_cell": {"a": 3.81, "b": 6.35, "gamma": 72.5}}}, "values": {"mean_surface_energy_J_per_m2": 1.13, "work_function_eV": [3.18, 3.03], "mean_tensile_surface_stress_averaged_over_directions_N_per_m": 1.4, "outer_atoms_move_out_from_slab_middle_A": [{"Bi": -0.01, "Sc": -0.09}, {"Sc": -0.13}]}, "ground_state": {"method": "r²SCAN", "program": "dft", "energy_above_hull_meV_per_atom": 17, "magnetic_order": "none"}, "notes_on_the_results": {"notes": ["Another cut of this face gives 1.08 J/m²."]}, "run_times": {"this_property": ["The learned potential PET-OMat, first guess at the structure, which DFT may not use (22 atoms): 12 s on 4 vCPUs (AMD EPYC).", "The learned potential PET-OMat, screening and relaxations of candidate slabs, 4 runs: from 17 s (at most 112 atoms) to 5.4 min (at most 112 atoms, 13 faces) on 16 vCPUs (AMD EPYC), summing to 8.4 min.", "r²SCAN relaxation in a fixed cell, 4 runs (cell with vacuum): from 70 s (44 atoms, 30 k-points, 5 steps) to 2.8 min (132 atoms, 6 k-points, 6 steps) on 16 vCPUs (AMD EPYC), summing to 7.1 min.", "r²SCAN single point, 8 runs: from 34 s (22 atoms, 504 k-points) to 1.8 min (44 atoms, 72 k-points, cell with vacuum) on 16 vCPUs (AMD EPYC), summing to 11 min.", "Together these used 7.1 vCPU-hours.", "These runs were for 4 cuts of its faces together."]}}